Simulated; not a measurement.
{"formula": "AcHgH2F8", "space_group": "P-1", "property": "refractive index and optical absorption", "method": {"name": "r²SCAN by independent particles, moved to HSE06's gap, without excitons, local fields, phonons or spin–orbit coupling", "program": "dft", "known_error": "We have no test on magnets, and in our tests on 54 other crystals with direct gaps over 1.2 eV, it missed the refractive index measured below the gap by 3% on average."}, "notes": ["The onsets share the error of HSE06's gap. We have no test on such magnets, and in our tests on 44 magnetic insulators of 3d metals HSE06 missed the measured gap by 0.7 eV on average.", "The remaining notes are on the crystal's structure and ground state.", "r²SCAN can choose the wrong magnetic order, or give one to a crystal that really has none."], "caution": "Some of these results are doubtful; see the notes after them.", "values": {"refractive_index_at_long_wavelengths": 1.73, "electronic_permittivity": 2.98, "refractive_index_at_589_nm": 2.03, "refractive_index_at_589_nm_by_polarisation": {"at 56° from b": 1.77, "at 28° from c": 2.0, "at 27° from a": 2.29}, "birefringence_at_long_wavelengths": 0.274, "birefringence_at_589_nm": 0.512, "abbe_number": null, "onset_of_direct_absorption_at_1_per_μm_eV": 2.18, "onset_above_band_gap_eV": 0.12, "onset_of_direct_absorption_at_10_per_μm_eV": 2.18, "direct_absorption_at_589_nm_per_μm": 0, "efficiency_of_an_ideal_solar_cell_0.5_μm_thick_by_direct_absorption_percent": 16.6}, "structure": {"cell": {"a": 4.28, "b": 4.429, "c": 8.828, "alpha": 91.41, "beta": 85.07, "gamma": 66.65}, "sites": [["Hg", "1a", 0, 0, 0], ["Ac", "1b", 0, 0, 0.5], ["H", "2i", 0.499, 0.5315, 0.7646], ["F", "2i", 0.1752, 0.7853, 0.7707], ["F", "2i", 0.2605, 0.6283, 0.2449], ["F", "2i", 0.2877, 0.2583, -0.049], ["F", "2i", 0.3352, 0.3248, 0.5267]], "relaxed_in": "r²SCAN", "starting_structure": "a calculated one from the Alexandria database"}, "ground_state": {"method": "r²SCAN", "program": "dft", "energy_above_hull_meV_per_atom": 89, "magnetic_order": "antiferromagnetic"}, "notes_on_the_results": {"notes": ["Every transition is moved up by 1.28 eV, which makes the least direct gap 2.18 eV, as in HSE06. The band gap in HSE06 is 2.06 eV, and without phonons nothing is absorbed between the two.", "The transition across r²SCAN's least direct gap is weak: its Kane energy 2|p|²/m is 0.02 eV, as a mean over polarisations. No transition at that point up to 3.0 eV higher has a mean Kane energy of 1 eV. But absorption is strong just above that gap, so the transition across the least direct gap doesn't describe the edge.", "Up to 9 eV, the mean ε₂, smoothed by 0.1 eV, has peaks of 2.7 at 3.8 eV and 1.7 at 5.5 eV.", "The mean index doesn't rise from 656 nm to 486, where it is 1.85 and 1.73, so it has no Abbe number.", "Sunlight (AM1.5G) offers 13.2 mA/cm² above the band gap of 2.06 eV, of which a film 500 nm thick on a mirror, with no reflection at its front, absorbs 10.3 by direct transitions. With only the radiative loss of a perfect absorber with that gap, a film's efficiency would be 16.6%. That is as uncertain as the absorption near the edge.", "The shift exceeds the gap that it corrects, so the strength of the absorption near the edge is uncertain. Where that absorption is strong, the index is uncertain too, even at long wavelengths. In a magnet one shift for all transitions is crude, and those within an ion's own shell, which colour many such crystals, are missing. If p, d or f levels of Hg form a band edge, spin–orbit coupling mixes them, which can brighten a weak or forbidden transition, though not one that parity forbids.", "The remaining notes are on the crystal's structure and ground state.", "The crystal's relaxation moved far from the starting structure.", "At its size, the gap in r²SCAN is typically 20 to 40% too narrow, by our tests, and can be under half the real one."]}, "run_times": {"this_property": ["HSE06 single point with band energies (24 atoms, 24 k-points, bands at 6 k-points, spin-polarised): 24 s on 32 vCPUs (AMD EPYC).", "r²SCAN single point with independent-particle optics, 2 runs (24 atoms, 160 k-points, spin-polarised): 30 s (1 k-point for the optics, 55 empty bands) and 10 min (92 empty bands, k·p interpolation between the k-points) on 16 vCPUs (AMD EPYC).", "Together these used 3.1 vCPU-hours."]}}